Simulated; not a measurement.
{"formula": "SrAcCu2F8", "space_group": "I-4", "property": "band gap", "method": {"name": "HSE06, without phonons or spin–orbit coupling", "program": "dft", "known_error": "In our tests HSE06 and r²SCAN disagreed on which magnets are half-metals, as on Co₂MnSi and Co₂FeSi, and we have no test of one spin's gap against measurement."}, "notes": ["HSE06 exaggerates a metal's splitting of the spins, and can make a half-metal of one that really has no such gap, or no moments.", "The calculation keeps the crystal's symmetry, so it could miss a gap that needs orbitals or charges to order, or atoms to pair.", "The remaining notes are on the crystal's structure and ground state.", "Without a U, r²SCAN can turn an insulating oxide or halide with moments into a metal.", "r²SCAN can give a metal moments that are too large, or that the real one lacks, and can choose the wrong order."], "caution": "The crystal's structure or ground state is in some doubt; see the notes after the results.", "structure": {"cell": {"a": 5.652, "c": 11.495}, "sites": [["Sr", "2a", 0, 0, 0], ["Cu", "2b", 0, 0, 0.5], ["Cu", "2c", 0, 0.5, 0.25], ["Ac", "2d", 0, 0.5, 0.75], ["F", "8g", 0.1454, 0.2145, 0.1793], ["F", "8g", 0.1503, 0.7174, 0.5715]], "relaxed_in": "r²SCAN", "starting_structure": "a calculated one from the Alexandria database"}, "values": {"band_gap_eV": 0.0, "gap_of_one_spin_eV": 5.78, "sizes_of_the_largest_moments_within_atomic_spheres_μB": {"Cu": 0.45}}, "ground_state": {"method": "r²SCAN", "program": "dft", "energy_above_hull_meV_per_atom": 117, "band_gap_eV": 0.0, "band_gap_with_spin_orbit_eV": 0.0, "magnetic_order": "ferromagnetic", "kind_of_order_is_decided_in_this_method": false}, "notes_on_the_results": {"notes": ["The bands touch, cross or nearly do, so any gap is under 0.05 eV.", "The band edges aren't followed once the gap has closed, so how far the bands overlap or have crossed is unknown.", "It is a half-metal in HSE06: the majority spin has a gap of 5.78 eV, with the Fermi level about 3.2 eV above the gap's lower edge.", "In r²SCAN it is a half-metal too.", "The remaining notes are on the crystal's structure and ground state.", "The magnetic order is undecided, since the lowest states are too close to rank with confidence.", "The Cu ions lie on a symmetry axis and, by a rough count from the net moment, may have their d level partly filled. Uniform strains that split it led to no clearly lower state, but no run started from a Jahn–Teller distortion that alternates from ion to ion. So r²SCAN could have missed a gap that needs such a distortion, or an order of the orbitals or charges.", "The ground state's Fermi level lies less than 0.1 eV above a gap of about 0.9 eV, with 1 electron between them for every 12 atoms, and less than 0.1 eV below a gap of about 2.3 eV, with 1 hole between them for every 12 atoms."]}, "run_times": {"this_property": ["HSE06 single point with band energies, 2 runs (12 atoms, 75 k-points, bands at 10 k-points, spin-polarised): 35 to 38 s each on 32 vCPUs (AMD EPYC).", "PBEsol+U single point, 2 runs (12 atoms, 16 k-points, spin-polarised): 7 to 12 s each on 4 vCPUs (AMD EPYC).", "PBEsol+U search for the lowest filling of the orbitals (12 atoms, 16 k-points, spin-polarised, light settings): 19 s on 4 vCPUs (AMD EPYC).", "Together these used 41 vCPU-minutes."]}}